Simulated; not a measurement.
{"step": "MoOCl4* + SiH3* → MoOCl3* + SiH3Cl*", "face": "Mo(111)", "about": "Part of a network of reactions for the thermal atomic layer deposition of Mo on itself. The slab was cut from the crystal at rev-vdW-DF2's lattice (a = 3.149 Å), and is 9.7 Å thick, with its lowest 50% of atoms held. In rev-vdW-DF2 its surface energy is 8% above that of the lowest face that was tried, (110). In rev-vdW-DF2's tests of this slab with Cl, CO and an adatom, a finer k-mesh than the energies' moved an energy of adsorption by up to 0.03 eV (1.5%), a wider cell (where the site was the same) by 0.010 eV (0.6%), and more held layers by 0.06 eV (3.7%), where the percentages are of those energies' mean size.", "method": "Plane-wave PAW DFT in our DFT code. rev-vdW-DF2 made the structures and vibrations, from starts that learned potentials proposed, and r²SCAN+rVV10, optB88-vdW and RPBE are single points on those structures. optB88-vdW is close kin to rev-vdW-DF2, so their agreement shows little, and RPBE has no dispersion, so it binds large fragments too weakly. A star marks what is adsorbed. Each fragment is alone in its cell on a clean face, where a film that grows is crowded and rough. Energies are electronic, with no zero-point energy unless they say so. The slab is Mo84, with its lowest 42 atoms held, in a cell of 1.20 nm² by 27.5 Å, with a dipole correction. Its k-mesh is 2×2 shifted for structures and 3×3 shifted for energies, which are extrapolated from a Gaussian smearing of 0.2 eV. Each energy had a search for lower electronic states. rev-vdW-DF2's also tested for a magnet, and the other methods have spin only where it found one. Wavenumbers are with the slab held still, so by the reduced mass the stretch of a bond to one of its atoms is too low, by up to about half where that atom is much the lighter. Reactants and products are each at their lowest found, and apart, from runs that aren't among those timed here. For a metal complex that any cycle doses, a whole silane, H2, O2, O3 and N2O, that is only among the forms in which it lands from the gas. Atoms count as bonded within 1.22 times the sum of their covalent radii plus 0.1 Å, and hollows of different stacking aren't told apart.", "search": "The learned potential PET-MAD began 36 scans and 80 guesses with the bonds half made, and refined the lowest, which it also tried at 24 other places. Another learned potential climbed from 32 copies of the lowest tops. DFT tried 1 of the lowest paths, and a lower one may exist. Moves between sites and conformers are taken to be faster than the step. One calculator jumped between all these structures, which is the likely cause of any warning on its trajectory's energy.", "known_errors": ["Against 15 barriers of small molecules on Ru, Rh, Ir and NiAl, derived from measurements (three are those of functionals that match molecular beams, one of them RPBE), the mean absolute error was 0.41 eV (46% of the mean size) in rev-vdW-DF2, 0.50 (55%) in r²SCAN+rVV10, 0.35 (39%) in optB88-vdW and 0.16 (18%) in RPBE. On average rev-vdW-DF2 put the 7 from the gas 0.56 eV (77%) too low, the 5 splittings on the surface 0.29 eV (31%) too low and the 3 recombinations 0.28 eV (22%) too high. In rev-vdW-DF2, 29 differences between them of over 0.2 eV (0.87 on average) were 58% off, and 86% had the right sign. So rev-vdW-DF2 missed our pass mark (0.2 eV and 25%, with differences under 50% off and 85% right in sign). RPBE met it. Trends between faces are barely tested. No measured case had a halogen, a precursor or a large ligand, or was on Mo or a silicide.", "In all 26 whole reactions that were checked against tabulated enthalpies (of metal halides, carbonyls and RuO₄), all four methods put the way from the gaseous precursor to the film too far uphill, by a mean 1.6 to 1.9 eV a molecule (47% to 57% of the mean size). Their spread doesn't show this error, and how it's shared among the steps is unknown.", "A random 162 steps were searched again on PET-MAD alone, about three times as hard and from another seed. In rev-vdW-DF2 its top was over 0.1 eV lower (about 14% of a typical barrier) in 24, and that much higher in 11. Only 10 of the lower ones were converged saddles that lead to the products, and those were at most 0.5 eV lower.", "As a test of the program alone, VASP made r²SCAN+rVV10 single points on the same structures for 1099 steps of smaller fragments without spin. Its barriers differed from our DFT code's by a mean 0.004 eV (0.6% of their mean size), and by at most 0.03."], "outcome": "On the lowest proposed path DFT couldn't converge this step's saddle, so the barrier is only an estimate, which may be too high or too low. The top is no stationary point: DFT relaxed it with its reacting coordinates held where PET-MAD's path was highest, and with springs on any other bond within the adsorbate that was about to part. Its distances from the slab were held too, as a first relaxation slid away from that point or was otherwise unsound. ", "in_rev-vdW-DF2": {"apart": {"SiH3*": "Si to 7 Mo; H to 1 Mo (×3)", "SiH3Cl*": "Si to 3 Mo; H to 1 Mo (×2); Cl to 1 Mo"}, "along_the_path": {"top": {"eV_against_the_top_on_the_structures_mesh": 0.0, "parting_Mo1–Cl2_Å": 3.04, "forming_Cl2–Si7_Å": 3.29, "bonded": "Mo to 7 Mo; Cl to 3 Mo (×2); Cl to 1 Mo; O to 2 Mo; Si to 3 Mo; H to 1 Mo; H to 2 Mo"}}, "at_the_top": {"bonds_to_the_slab_Å": {"Mo1–Mo(s)": [2.73, 2.73, 2.79, 2.98, 3.04, 3.21, 3.24], "Cl2–Mo(s)": [2.49, 2.6, 2.86], "Cl3–Mo(s)": [2.52, 2.55, 2.8], "Cl5–Mo(s)": [2.33], "O6–Mo(s)": [2.0, 2.19], "Si7–Mo(s)": [2.48, 2.61, 2.9], "H8–Mo(s)": [1.97], "H10–Mo(s)": [1.91, 2.12]}, "own_bonds_Å": {"Mo1–Cl3": 2.87, "Mo1–Cl4": 2.38, "Mo1–Cl5": 2.66, "Mo1–O6": 2.06, "Si7–H8": 1.62, "Si7–H9": 1.5, "Si7–H10": 1.75}, "bader_charge_e": -2.72, "bader_charges_e": {"Mo1": 0.97, "Cl2": -0.58, "Cl3": -0.58, "Cl4": -0.52, "Cl5": -0.52, "O6": -1.03, "Si7": 1.28}, "work_function_eV": {"clean": 4.27, "with_it": 5.19}, "d_band_centre_of_the_bonded_atoms_when_clean_eV": -0.15, "largest_move_of_a_slab_atom_Å": 0.2, "wavenumbers_cm-1": "50i 40 65 83 87 109 115 121 133 143 151 170 187 211 232 242 302 304 310 377 400 470 486 506 649 1034 1166 1249 1485 2085", "structure_Å": "Mo1 0.00 0.00 1.21; Cl2 2.54 1.58 1.70; Cl3 -2.81 -0.29 1.67; Cl4 0.25 -0.55 3.52; Cl5 -0.81 2.21 2.45; O6 1.25 -1.63 1.22; Si7 5.55 2.91 1.67; H8 6.00 1.36 1.82; H9 5.99 3.36 3.04; H10 7.00 3.60 0.98; Mo(s) 0.19 -0.01 -1.58; Mo(s) 1.82 1.91 -0.66; Mo(s) -2.33 0.49 -0.68; Mo(s) 1.02 -2.45 -0.60; Mo(s) -1.60 -1.93 0.12; Mo(s) -0.66 2.42 0.14; Mo(s) 2.73 -0.45 0.10; Mo(s) 3.61 3.73 0.14; Mo(s) 6.91 0.85 0.15; Mo(s) 6.11 3.38 -0.70; Mo(s) 7.81 5.31 0.04"}}, "notes": ["MoOCl4* has no energy, as it relaxed to MoOCl* + 3 Cl*.", "MoOCl3* has no energy, as it relaxed to MoOCl* + 2 Cl*."], "run_times": ["a search for a fragment's poses with the learned potential PET-MAD (90 atoms): 1,105 s on 16 vCPUs (AMD EPYC).", "a search for a step's saddles with the learned potential PET-MAD (94 atoms): 1,725 s on 16 vCPUs (AMD EPYC).", "rev-vdW-DF2 search for a saddle and its ends in our DFT code, with the learned potential PET-MAD choosing the steps (94 atoms): 5,413 s on 16 vCPUs (Intel Xeon).", "rev-vdW-DF2 relaxation of a slab in our DFT code (84 atoms): 71 s on 16 vCPUs (Intel Xeon).", "rev-vdW-DF2 single point on a slab in our DFT code, with a search for lower electronic states, 3 runs (84 to 94 atoms): 73 to 595 s each on 16 vCPUs (AMD EPYC, Intel Xeon).", "r²SCAN+rVV10 single point on a slab in our DFT code, with a search for lower electronic states, 2 runs (84 to 94 atoms): 220 to 315 s each on 16 vCPUs (AMD EPYC, Intel Xeon).", "optB88-vdW single point on a slab in our DFT code, with a search for lower electronic states, 2 runs (84 to 94 atoms): 70 to 95 s each on 16 vCPUs (AMD EPYC).", "RPBE single point on a slab in our DFT code, with a search for lower electronic states, 2 runs (84 to 94 atoms): 72 to 80 s each on 16 vCPUs (AMD EPYC).", "searches for saddles and their ends with a learned potential, and not DFT (94 atoms): 35 s on one shared H100.", "rev-vdW-DF2 relaxation of a held top in our DFT code, with the learned potential PET-MAD choosing the steps (94 atoms): 316 s on 16 vCPUs (AMD EPYC).", "rev-vdW-DF2 force constants of an adsorbate by finite differences in our DFT code, 2 runs (94 atoms): 724 to 853 s each on 16 vCPUs (AMD EPYC)."]}